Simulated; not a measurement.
{"formula": "Ba4AgIn2", "space_group": "I4/mmm", "property": "Bader charges", "method": {"name": "r²SCAN, with Bader's analysis of the density", "program": "our DFT code", "known_error": "In our tests on over 100 crystals, our DFT code's and VASP's mean charges of an element differed by 0.01 e in the median, and by about 0.3 e at most, in perchlorates, where our DFT code's match a calculation with all the electrons."}, "notes": ["A Bader charge is not an oxidation state: in a salt it's usually smaller, and in an alloy it also counts how the atoms share the space.", "Our own script averages the atoms' charges, and gives any maximum of the density on a bond between two like atoms of a non-metal or metalloid to those atoms.", "Electrons between the atoms, as in an electride, count as an atom's unless the density has a maximum there."], "structure": {"cell": {"a": 8.531, "c": 8.145}, "sites": [["Ba", "8f", 0.25, 0.25, 0.25], ["Ag", "2a", 0, 0, 0], ["In", "4c", 0, 0.5, 0]], "relaxed_in": "r²SCAN", "starting_structure": "a calculated one from the Alexandria database"}, "values": {"mean_charges_e": {"Ba": 1.06, "Ag": -1.23, "In": -1.51}, "mean_basin_volumes_Å3": {"Ba": 35.4, "Ag": 46.7, "In": 54.0}}, "ground_state": {"method": "r²SCAN", "program": "our DFT code", "energy_above_hull_meV_per_atom": 67, "magnetic_order": "none"}, "run_times": {"this_property": ["Our DFT code, r²SCAN single point with Bader charges (7 atoms, 7×7×7 k-mesh): 19 s on 4 vCPUs (AMD EPYC)."]}}